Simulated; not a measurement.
{"property": "capture of carriers at a defect's level", "host": "β-Ga₂O₃", "formula": "Ga2O3", "space_group": "C2/m", "defect": "Al on a site of Ga next to a vacancy of Ga", "symbol": "Al_Ga–v_Ga", "level": "(+1/0)", "lies_on": "site 1 of Ga's 2 kinds (4 O at a mean 1.84 Å in the crystal) and site 2 of Ga's 2 kinds (6 O at a mean 2.00 Å in the crystal)", "series": ["Capture at the levels of Al_Ga–v_Ga in β-Ga₂O₃", "Capture at the (+1/0) level of Al_Ga in β-Ga₂O₃, alone and with a neighbouring defect", "Capture at the (+1/0) level of v_Ga in β-Ga₂O₃, alone and with a neighbouring defect"], "method": "Every value is calculated by DFT, and not measured, in our plane-wave PAW DFT code. Each is under its method's name: the screened hybrid HSE06; DD-r²SCAN, which is r²SCAN with a share of 1/ε∞ = 0.265 of unscreened exact exchange; the middle-range hybrid HISS; or plain r²SCAN, whose gap is too narrow. The cell has 170 sites, on r²SCAN's lattice, with one mean-value k-point and smooth cutoffs centred on 510 eV (HSE06 and HISS) and 540 eV (DD-r²SCAN and r²SCAN). Each charge's start came from a search of many sites, shapes and spins in r²SCAN and HSE06, on an earlier build, or from further HSE06 relaxations that bettered it. HSE06 relaxed those starts. To find two states that a downhill path joins, one charge's structure is then given the other charge and relaxed. Each method relaxed both states at those spins, and followed each along the line through the minima, with closed shells kept unpolarised. Lower electronic states were searched for at both minima's structures, and not at the other points. The points take a looser SCF tolerance than the default, which moved a test's energy by under 0.2 meV. Where the carrier leaves its orbital on the defect, the difference of the two curves is extended as a straight line. Levels have Kumagai and Oba's correction (Phys. Rev. B 89, 195205), and count from that method's own band edges. The ions beyond the cell are added, as a second vibration that a point charge displaces, to the relaxation energies, Huang–Rhys factors, light, barriers and cross-sections. Cross-sections follow Alkauskas, Yan and Van de Walle (Phys. Rev. B 90, 075202), on each method's anharmonic curves. All take HSE06's electron–phonon coupling with the bands within 26 meV of the edge, uncorrected for the cell's charge, and a point charge's Sommerfeld factor at HSE06's harmonic mean mass. That analysis is by our own code. There is no spin–orbit coupling, dispersion term, vibrational entropy or narrowing of the gap by vibrations.", "lab_check": {"result": "This kind missed most of the marks that were set before it was compared with measurements. Only its levels passed. The figures are HSE06's, mostly for Si, Ge and GaN, and no gate oxide or silicon nitride was checked.", "levels": "Passed in HSE06 and DD-r²SCAN, and missed in the other two. 55 of 57 were found, and missed by 0.13 eV on average (10% of the gap), and by up to 0.67. DD-r²SCAN's missed by 0.13, HISS's by 0.18 and r²SCAN's by 0.28. Differences within a host missed by 0.14 eV, which is 90% of their mean size, though those over 0.2 eV had the right sign in 93% of pairs. The only three in oxides (Ga₂O₃ and ZnO) were all about 0.4 eV too shallow (34 to 71% of their depth). HSE06's gaps of GaN and AlN are 8% too narrow, and the other hybrids' 5 to 16% too wide. Oxides' gaps may be further off.", "relaxation_energies": "Missed. 20 were too large by 0.17 eV on average (53% of the measured mean), as an offset and not a factor, and the other hybrids' were larger still. In GaN about 0.07 eV of that comes from how the measured ones are defined. Changes within a host were good to 28%, and those over 0.1 eV had the right sign in 96% of pairs. Ten phonon energies were 37% too low, largely as they leave out the ions beyond the cell.", "light": "Missed. All 16 energies were too low, by 0.45 eV on average (17%; DD-r²SCAN's missed by 12% and HISS's by 11%) and by up to 1.3 in ZnO, though changes over 0.2 eV within a host all had the right sign. Ten widths in GaN were within 11% on average, but their order was unreliable.", "cross_sections": "Missed badly. 30 of 44 got a value. The 16 that release under three times their relaxation energy were off by a median factor of 10, and by up to 10⁵. The other 14 were off by a median factor of about 6,000, and by up to 10¹⁰ or more, nearly all too low, as were all 7 at attractive centres.", "barriers": "Missed. The cross-sections' own had a value for only 11, which missed by 0.02 eV on average, or as much as their size. Of the 16 classical barriers on the curves, 8 were under 0.1 eV, and the rest were 0.12 to 2.3 eV. So a high barrier or a small cross-section here doesn't show that the real capture is slow."}, "known_error": "A random sample, of 69 levels of 25 defects, was repeated in HSE06 in a cell about twice as large, at one k-point. In gaps over 2 eV the levels moved by 0.3% of the gap on average, the relaxation energies by 1.5% of their mean and the barriers by 5% of theirs. In narrower gaps those were 1.3%, 7% and 27%, the last mostly in a few cases. Cross-sections typically moved under twofold, but at worst by over 10⁵ (in Ge). By the later, fuller set of those repeats, about one in nine distances between the minima, and one in seven Huang–Rhys factors, moved by 10% or more. Searching 26 crossings in all coordinates changed their barriers by about 20% of their mean, and lowered 5 by over 0.1 eV. In a small cell, VASP's HSE06 repeated 172 sums of the two relaxation energies to 0.3% of their mean in the wider gaps, and to 0.5% in the narrower. In one more it ended in another electronic state, and was 55% higher. A barrier that rests on an extended curve is rough. Searching 61 defects again, with three times the random moves, found a lower state at 7 of their 183 stable charges (4%).", "definitions": "Q is the mass-weighted distance along the straight line from the higher charge's minimum (x = 0) to the lower's (x = 1). A charge's relaxation energy is its energy at the other's structure above its own minimum. Its phonon energy is from the cell's curvature along Q about that minimum, and its Huang–Rhys factor counts the phonons in its relaxation. A barrier on the curves is the least classical energy at which the two states meet, with the carrier at its band's edge. Tunnelling or a crossing off the line can make a real activation energy far lower, and a repulsive centre's field adds to it. Marcus's is (released − λ)²/4λ, for the mean relaxation energy λ, where the two are within twofold. A capture is inverted if it releases more than the final charge's relaxation energy. Light's energies are vertical ones, between the level and that band's edge. They're given where they lie in the gap and both charges keep the carrier on the defect, and don't show that it glows. A width is at half height, for a Gaussian. It takes one vibration along the line for all those in the cell, and so is narrower than they would give wherever soft and stiff ones both take part. A cross-section is for direct capture by many phonons alone, into one final structure, and is the coefficient over √(3kT/m), with the density-of-states mass. It leaves out capture through excited or hydrogen-like states, other vibrations, Auger capture and light, so a real one can be far larger. The carrier is taken to be in its band, though many oxides trap holes by themselves. A host's atom between the sites, with an empty site beside it, has sometimes just swung aside by about 1 Å, with its bonds whole. A small v is a vacancy.", "notes_with_values_in_HSE06_unless_they_name_another_method": ["In this host HSE06 traps a hole with no defect, about 0.24 eV from its band's edge. So a defect binds one only by as much as its level is deeper than that.", "Some of these results are doubtful; see the notes after them."], "band_gap_eV": {"HSE06": 4.21, "DD-r²SCAN": 5.54, "HISS": 5.39, "r²SCAN": 3.02}, "level_above_valence_band_eV": {"HSE06": 1.67, "DD-r²SCAN": 2.5, "HISS": 2.33, "r²SCAN": 0.84}, "distance_between_the_minima_u½Å": {"HSE06": 2.29, "DD-r²SCAN": 2.31, "HISS": 2.34, "r²SCAN": 2.22}, "longest_move_of_an_atom_Å": {"HSE06": 0.22, "DD-r²SCAN": 0.19, "HISS": 0.18, "r²SCAN": 0.23}, "part_of_each_relaxation_energy_from_ions_beyond_the_cell_eV": 0.3, "states": [{"charge": 1, "net_spin_μB": 2, "structure_in_HSE06": "One Al lies on a 6-fold site of Ga, with 6 O at 1.83 to 2.06 Å. A 4-fold site of Ga is empty, 3.24 Å from the Al. Of the host's other atoms, these have drawn together: O–O from 2.95 to 1.29 Å. Of the host's other atoms, these have drawn apart: O–Ga from 1.94 to 2.85 Å and Ga–O from 1.94 to 2.93 Å.", "relaxation_energy_eV": {"HSE06": 1.17, "DD-r²SCAN": 1.3, "HISS": 1.36, "r²SCAN": 0.81}, "phonon_energy_meV": {"HSE06": 38, "DD-r²SCAN": 39, "HISS": 39, "r²SCAN": 34}, "Huang_Rhys_factor": {"HSE06": 27.0, "DD-r²SCAN": 30.0, "HISS": 31.0, "r²SCAN": 19.0}}, {"charge": 0, "net_spin_μB": 1, "structure_in_HSE06": "One Al lies on a 6-fold site of Ga, with 6 O at 1.83 to 2.07 Å. A 4-fold site of Ga is empty, 3.24 Å from the Al. Of the host's other atoms, these have drawn together: O–O from 2.95 to 1.29 Å. Of the host's other atoms, these have drawn apart: O–Ga from 1.94 to 2.94 Å and Ga–O from 1.94 to 2.87 Å.", "relaxation_energy_eV": {"HSE06": 1.34, "DD-r²SCAN": 1.41, "HISS": 1.46, "r²SCAN": 1.14}, "phonon_energy_meV": {"HSE06": 43, "DD-r²SCAN": 44, "HISS": 45, "r²SCAN": 40}, "Huang_Rhys_factor": {"HSE06": 28.0, "DD-r²SCAN": 29.0, "HISS": 30.0, "r²SCAN": 25.0}}], "electron_capture": {"reaction": "Al_Ga–v_Ga(+1) + e⁻ → Al_Ga–v_Ga(0)", "centre": "attractive", "energy_released_eV": {"HSE06": 2.54, "DD-r²SCAN": 3.04, "HISS": 3.07, "r²SCAN": 2.18}, "barrier_rests_on_an_extended_curve_in": "HSE06, DD-r²SCAN and r²SCAN", "Marcus's_barrier_eV": {"HSE06": 0.33, "DD-r²SCAN": 0.52, "HISS": 0.49, "r²SCAN": 0.37}, "emitted_light_eV": {"HSE06": 1.2, "DD-r²SCAN": 1.63, "HISS": 1.61, "r²SCAN": 1.04}, "its_width_at_0_K_eV": {"HSE06": 0.61, "DD-r²SCAN": 0.62, "HISS": 0.63, "r²SCAN": 0.54}, "absorbed_light_that_frees_the_carrier_eV": {"HSE06": 3.71, "DD-r²SCAN": 4.34, "HISS": 4.42, "r²SCAN": 2.99}, "doubts_on_the_cross_section": "The coupling along the line is very weak, as it is where symmetry forbids it, so other vibrations, or a band just past the edge, may carry the capture. With the coupling at Al_Ga–v_Ga(+1) instead, HSE06 gives 2.6e-20 cm². An attractive centre often captures much faster through its hydrogen-like states.", "direct_multiphonon_cross_section_at_300_K_cm²": {"HSE06": 7e-19, "DD-r²SCAN": 7e-21, "HISS": 1.2e-20, "r²SCAN": 6.2e-19}, "its_range_among_the_hybrids_in_decades": 2.0, "in_HSE06": {"coupling_eV_per_u½Å": 0.0029, "coupling_taken_at": "Al_Ga–v_Ga(0)", "Sommerfeld_factor_at_300_K": 7.7, "coefficient_at_300_K_cm³_per_s": 1.6e-11, "cross_section_cm²": {"150 K": 3.3e-19, "450 K": 1.7e-18}, "its_activation_energy_near_300_K_eV": 0.05}}, "hole_capture": {"reaction": "Al_Ga–v_Ga(0) + h⁺ → Al_Ga–v_Ga(+1)", "centre": "neutral", "energy_released_eV": {"HSE06": 1.67, "DD-r²SCAN": 2.5, "HISS": 2.33, "r²SCAN": 0.84}, "barrier_rests_on_an_extended_curve_in": "HSE06 and DD-r²SCAN", "barrier_on_the_curves_eV": {"HSE06": 0.07, "r²SCAN": 0.0}, "Marcus's_barrier_eV": {"HSE06": 0.03, "DD-r²SCAN": 0.24, "HISS": 0.15, "r²SCAN": 0.0}, "emitted_light_eV": {"HSE06": 0.5, "DD-r²SCAN": 1.2, "HISS": 0.97}, "its_width_at_0_K_eV": {"DD-r²SCAN": 0.58, "HISS": 0.6}, "absorbed_light_that_frees_the_carrier_eV": {"HSE06": 3.01, "DD-r²SCAN": 3.91, "HISS": 3.78, "r²SCAN": 1.98}, "direct_multiphonon_cross_section_at_300_K_cm²": {"HSE06": 4.1e-16, "DD-r²SCAN": 1.6e-18, "HISS": 1.9e-17, "r²SCAN": 2.6e-15}, "its_range_among_the_hybrids_in_decades": 2.4, "in_HSE06": {"coupling_eV_per_u½Å": 0.0096, "coupling_taken_at": "Al_Ga–v_Ga(+1)", "Sommerfeld_factor_at_300_K": 1.0, "coefficient_at_300_K_cm³_per_s": 2.5e-09, "cross_section_cm²": {"150 K": 4.3e-16, "450 K": 4.5e-16}, "its_activation_energy_near_300_K_eV": 0.0}}, "agreement_between_methods": {"the_level_lies": {"in the gap's lower half": "HSE06, DD-r²SCAN, HISS and r²SCAN"}, "the_lower_barrier_on_the_curves_is": {"the hole's": "HSE06, DD-r²SCAN, HISS and r²SCAN"}, "the_electron's_capture_is": {"inverted": "HSE06, DD-r²SCAN, HISS and r²SCAN"}, "the_hole's_capture_is": {"inverted": "HSE06, DD-r²SCAN, HISS and r²SCAN"}, "range_of_λ_among_the_hybrids_as_percent_of_its_mean": 11}, "atoms_in_HSE06": {"orbital_that_takes_the_carrier": "By Löwdin's projections at x = 0.5 and one k-point, which can make like atoms differ, it has 77% on O4 (mostly p) and 8% on O10 (mostly p), and 1% on the half of the atoms that is furthest from the defect.", "bonds_and_near_distances_that_change_most_Å_from_+1_to_0": ["O4–Ga2 1.961 → 1.793", "O4–Ga1 1.868 → 1.753", "O3–O4 3.129 → 3.210", "Ga2–O13 2.068 → 2.146", "O11–Ga2 2.074 → 2.148", "O4–O2 2.809 → 2.882", "Ga2–O14 1.968 → 2.032", "Ga1–O12 1.842 → 1.893", "O3–O2 3.039 → 3.068"], "shortest_distances_between_a_vacancy's_neighbours_Å": ["O–O 1.29 → 1.29 (2.95 in the perfect crystal)", "O–O 2.74 → 2.72 (2.96 in the perfect crystal)", "O–O 2.82 → 2.82 (3.04 in the perfect crystal)", "O–O 2.81 → 2.88 (2.95 in the perfect crystal)", "O–O 3.04 → 3.07 (3.20 in the perfect crystal)", "O–O 3.13 → 3.21 (2.96 in the perfect crystal)"], "columns": "atom | place at x = 0, in Å from the defect's middle | move to x = 1, in Å | moments at x = 0 and 1, in μB | Bader charges likewise", "nearest_atoms": ["Al1 | -1.58 0.00 0.33 | 0.00 0.00 0.01 | 0.00 0.00 | 2.59 2.59", "O1 | 1.99 1.17 -0.50 | -0.06 -0.04 -0.04 | 0.43 0.44 | -0.39 -0.37", "O2 | 1.53 0.53 -1.53 | -0.07 0.00 -0.06 | 0.51 0.49 | -0.34 -0.35", "O3 | 0.08 0.01 1.09 | 0.00 0.00 0.01 | 0.01 0.01 | -1.43 -1.43", "O4 | 2.61 -1.51 0.06 | 0.07 -0.01 -0.04 | 0.82 0.00 | -0.74 -1.30", "O5 | -1.30 -1.45 -0.84 | 0.00 0.01 0.00 | 0.00 0.00 | -1.44 -1.44", "O6 | -1.32 1.47 -0.83 | -0.01 0.00 0.00 | 0.00 0.00 | -1.44 -1.44", "O7 | -3.49 -0.01 -0.01 | 0.01 0.00 0.01 | 0.00 0.00 | -1.42 -1.42", "O8 | -1.87 -1.52 1.68 | 0.01 0.00 -0.01 | 0.00 0.00 | -1.42 -1.42", "O9 | -1.89 1.53 1.69 | 0.00 0.01 0.00 | 0.00 0.00 | -1.42 -1.42", "Ga1 | 1.54 -2.99 -0.34 | 0.10 0.10 0.02 | 0.02 0.00 | 1.99 1.97", "O10 | 2.04 -1.53 2.53 | -0.06 0.00 0.22 | 0.09 0.00 | -1.29 -1.33", "Ga2 | 4.56 -1.53 0.31 | -0.09 -0.01 -0.06 | 0.01 0.00 | 2.05 2.02", "O11 | 4.37 0.03 1.66 | 0.00 0.04 0.01 | 0.00 0.00 | -1.34 -1.34", "O12 | 0.23 -3.03 0.95 | 0.02 0.00 0.00 | 0.00 0.00 | -1.34 -1.34", "O13 | 4.36 -3.04 1.70 | 0.00 -0.05 0.03 | 0.00 0.00 | -1.34 -1.35", "O14 | 6.41 -1.51 0.97 | -0.05 0.00 0.00 | 0.00 0.00 | -1.35 -1.34"]}, "curves_in_HSE06": {"columns": "x | Q in u½Å | the cell's energy in eV above its own minimum, of Al_Ga–v_Ga(+1) | of Al_Ga–v_Ga(0). Brackets mark a point that the curve leaves out, as one charge's electrons are changing their state there or before it, and a dash one that wasn't obtained.", "points": ["-1.72 | -3.92 | 2.603 | –", "-1.26 | -2.88 | 1.401 | –", "-0.82 | -1.88 | 0.599 | (2.880)", "-0.40 | -0.91 | 0.139 | 1.972", "0.00 | 0.00 | 0.000 | 1.043", "0.25 | 0.57 | 0.056 | 0.598", "0.50 | 1.14 | 0.223 | 0.271", "0.75 | 1.71 | 0.499 | 0.069", "1.00 | 2.29 | 0.872 | 0.000", "1.36 | 3.10 | (1.394) | 0.151", "1.71 | 3.90 | – | 0.616", "2.05 | 4.69 | – | 1.420", "2.39 | 5.47 | – | 2.626"]}, "host_crystal": {"primitive_cell_Å": ["0.0000 3.0398 0.0000", "-1.3888 0.0000 5.6410", "6.1283 -1.5199 0.0022"], "supercell_matrix": [[-2, -2, -1], [-4, 1, 0], [1, -1, -2]], "nearest_image_Å": 12.6, "means_over_directions_in_r²SCAN": {"optical_permittivity": 3.78, "static_permittivity": 11.0, "mean_longitudinal_optical_phonon_meV": 80}, "masses_of_one_band_and_valley_in_HSE06": {"electron": {"density_of_states": 0.27, "harmonic_mean": 0.27}, "hole": {"density_of_states": 3.7, "harmonic_mean": 3.6}}}, "notes_on_the_results": {"notes_with_values_in_HSE06_unless_they_name_another_method": ["Al_Ga–v_Ga(0) is never the lowest charge (a negative U), by at least 0.07 eV: +1 and -1 are equal at 1.59 eV from the valence band's edge, though their lowest states and its own aren't all on one kind of site.", "In the search for starts this pair at 0 lay above its separated parts at every Fermi level, so there it isn't bound, and would last only while they can't move."]}, "run_times": ["HSE06 relaxation and search for lower electronic states in our DFT code, 3 runs (169 atoms): 25 to 32 s each on one H100.", "HSE06 in our DFT code: both charges' relaxations, the points of both curves, and the searches for lower electronic states (169 atoms): 244 s on one H100.", "HSE06 relaxation of the perfect supercell, and band edges in the primitive cell, in our DFT code (170 atoms): 19 s on one H200.", "HSE06 electron–phonon couplings with the band edges in our DFT code (169 atoms): 223 s on one H100.", "DD-r²SCAN in our DFT code: both charges' relaxations, the points of both curves, and the searches for lower electronic states (169 atoms): 339 s on one H100.", "DD-r²SCAN relaxation of the perfect supercell, and band edges in the primitive cell, in our DFT code (170 atoms): 17 s on one H200.", "HISS in our DFT code: both charges' relaxations, the points of both curves, and the searches for lower electronic states (169 atoms): 340 s on one H100.", "HISS relaxation of the perfect supercell, and band edges in the primitive cell, in our DFT code (170 atoms): 51 s on one H200.", "r²SCAN in our DFT code: both charges' relaxations, the points of both curves, and the searches for lower electronic states (169 atoms): 1,870 s on 32 vCPUs (AMD EPYC 9755).", "r²SCAN relaxation of the perfect supercell, and band edges in the primitive cell, in our DFT code (170 atoms): 20 s on 32 vCPUs (AMD EPYC)."]}